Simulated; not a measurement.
{"subject": "A step of wet etching: the Ge–N bond of GeF₃–NHGe(OH)₃, attacked in water by H₃O⁺ (hydrolysis), with 3 further water molecules", "context": "The cluster is a free molecule that stands for one site of the oxidised surface of a nitride of Ge, with no lattice to hold it. The etchant is met in acid baths. Clusters and etchants are crossed systematically, so this needn't be a workable etch, and one step's rate isn't a film's etch rate.", "cluster_smiles": "[OH][Ge]([OH])([OH])[NH:2][Ge:1]([F])([F])[F]", "etchant_smiles": "[OH3+:3]", "numbered_atoms": "1 is the centre, 2 leaves it, and 3 or an atom like it attacks. Protons on N, O, S and halogens are free to move, so the names are of the starting forms.", "total_charge": 1, "method": {"search": "A learned potential (OrbMol-v2), with a correction for the solvent that we fitted to DFT, searched at random for the complexes, intermediates and saddles, with protons passing directly or by way of the other molecules. It kept only paths on which the named etchant breaks the named bond, though a water may bind the centre too, and which leave the cluster's other bonds whole. So an attack by another of the molecules, on another bond or on a capping group may be faster. Most of that search ran on a quicker network that we taught to copy the potential, which then refined the lowest. All structures are closed shells, so no path by way of radicals, or of the solid's own electrons and holes, was searched.", "structures_and_vibrations": "B3LYP-D4 in PySCF, in a C-PCM continuum of water with SMD's radii (but at least 2 Å for metals), then converged the lowest candidates, followed each saddle downhill to both its ends by relaxations in short steps, and gave the vibrations, by differences of its forces. Its basis is def2-SVP on H to F, and def2-TZVP on heavier atoms without the main groups' f functions, with diffuse functions on N, chalcogens and halogens. Every structure, vibration and energy here is from DFT or beyond. ", "energies": "Final energies are single points by PySCF, in the def2-TZVPD basis with density fitting, in SMD's continuum of water at 25 °C, with SMD18's radii for Br and I and at least 2 Å for each metal. Elements past Kr have def2's scalar-relativistic core potentials, and there is no other relativity, no spin–orbit coupling and no counterpoise correction. The second continuum is C-PCM, with 1.2 times the van der Waals radii (1.32 Å for H, and at least 2.4 Å for metals) and no surface tensions. The values in a vacuum are on the same structures. There most ions with two or more negative charges don't bind their last electrons, which only the basis holds in. CCSD(T) is a composite estimate of its basis limit in a vacuum, with ωB97M-V's solvation energy added: Hartree–Fock in quadruple zeta, MP2's correlation extrapolated from triple and quadruple zeta (both by PySCF), and Psi4's DLPNO-CCSD(T) less its local MP2 in triple zeta, with its normal cut-offs, but for a tight one on pairs and looser ones on triples. The bases are jun-cc-pV(n+d)Z for H, B to F and Al to Cl, cc-pwCVnZ for the d block, and aug-cc-pwCVnZ less its highest diffuse shell for the heavier p block, with core potentials from Cu on. The d block's outer cores and the heavier p block's d shells are correlated, and other cores are frozen. On 14 small reactions of ours, the local approximation was 0.014 eV (0.6% of their mean size) from canonical CCSD(T) on average, and at most 0.04 eV (3%), and bound every complex a little too weakly.", "charges_and_bond_orders": "Charges, Wiberg's bond orders (both in intrinsic atomic orbitals) and frontier levels are ωB97M-V's in SMD. Atoms are numbered by their lines in that point's own structure, and angles are in degrees.", "free_energies": "A free energy adds to each method's energy the zero-point and thermal terms of a rigid rotor and harmonic oscillator, with Grimme's free-rotor entropy for soft modes, at 1 mol/L. Each state is the lowest arrangement that was found for it, with no symmetry number or entropy of conformers, so values are for one bond. Changes of conformer and of hydrogen bonds, the moves of protons away from an intermediate's centre or within the reactants' and products' complexes, and a metal's uptake of water are all taken to be fast.", "barriers_and_rates": "The barrier is the largest rise in free energy along the path, from the separate reactants, their complex, or any intermediate that is reached before that rise's top. B3LYP-D4, with estimated thermal terms, judges which minima off the path are so reached. But where such a minimum seemed deep enough to raise the barrier, and its way in lay within about 30 kJ/mol of that top, ωB97M-V at 25 °C settles it for all methods. Every method's barrier is along the path that is lowest by ωB97M-V, which needn't be its own lowest. Rates are Eyring's, with no tunnelling or recrossing. The continuum is that of pure water at 25 °C at every temperature, which is a rough stand-in for a hot or concentrated bath, and its own entropy is counted in the energy. Bringing molecules together costs a gas's entropy here, so a barrier from the separate reactants probably grows too fast with temperature, by roughly 15 kJ/mol in 100 K, and these rates give no reliable activation energy."}, "known_errors": "These calculations missed their check against measurements, in every method. On 31 measured rates of molecules in water, ωB97M-V's barriers are 13 kJ/mol (17%) off on average, which is over a hundredfold in rate. It orders 49 of 53 clearly different pairs of molecules' rates rightly, but its differences are about as far off as the measured ones are large. Against 19 etch rates of Si, Ge and their compounds, each taken as one site's barrier, it's 27 kJ/mol (30%) off, and orders only 16 of 21 clear pairs rightly, so it doesn't predict selectivities. Its 22 activation energies are 30 kJ/mol (51%) too low on average. No molecule tested an oxidation, fluoride's attack on Si, or any bond of Si or Ge but Si–O, and nothing tested HfO₂, ZrO₂, a low-k film or any III–V compound but AlN. H₃O⁺ has to stay beside the bond, and one of its own few waters attacks, so its barrier is probably higher than in a bath. Water's own path also runs in such a bath, so a barrier above water's doesn't mean that this etchant slows the step. In our own tests, three new searches in place of the one, with an earlier and less thorough way of following them up, moved 102 barriers by 4 kJ/mol (6%) on average, 13 of them by over 10, and by at most 26. Converging and vibrating the structures again in a triple-zeta basis on every atom moved 21 smaller cases' barriers by 1.2 kJ/mol (1.4%) on average, and by at most 4. The forces leave out the grid's response. Adding it, on a finer grid, moved 34 structures' free energies by 0.3 kJ/mol on average (0.4% of a typical barrier), and by at most 3.", "separate_reactants": {"about": "The zero of every level is the cluster alone at 1 mol/L, and the etchant together with its waters at 1 mol/L, each in the continuum.", "cluster": {"centre": "Ge6", "centre's_charge": 1.94, "centre's_neighbours": [{"atoms": "Ge6–N5", "group": "NH(Ge), which leaves", "length_ang": 1.775, "bond_order": 0.92, "charge": -1.1, "hydrogen_bonds_accepted": 0}, {"atoms": "Ge6–F7", "group": "F", "length_ang": 1.742, "bond_order": 0.66, "charge": -0.55, "hydrogen_bonds_accepted": 0, "angle_from_the_leaving_atom": 116}, {"atoms": "Ge6–F8", "group": "F", "length_ang": 1.739, "bond_order": 0.67, "charge": -0.55, "hydrogen_bonds_accepted": 0, "angle_from_the_leaving_atom": 112}, {"atoms": "Ge6–F9", "group": "F", "length_ang": 1.742, "bond_order": 0.66, "charge": -0.55, "hydrogen_bonds_accepted": 0, "angle_from_the_leaving_atom": 116}], "highest_filled_eV": -10.963, "lowest_empty_eV": 0.204, "imaginary_modes_counted_as_real_per_cm": ["19i"]}, "etchant_with_its_waters": {"molecules": "H₃O⁺ + 3 H₂O", "highest_filled_eV": -12.24, "imaginary_modes_counted_as_real_per_cm": ["30i"]}}, "mechanism": "associative: the centre takes a new group, and the bond breaks afterwards", "lowest_path_found": [{"point": "the reactants' complex", "molecules": "Ge₂H₄NO₃F₃ + H₃O⁺ + 3 H₂O", "energy_without_thermal_terms_by_ωB97M-V_kJ_per_mol": -39.4, "centre": "Ge6", "centre's_charge": 1.94, "centre's_neighbours": [{"atoms": "Ge6–N5", "group": "NH(Ge), which leaves", "length_ang": 1.774, "bond_order": 0.93, "charge": -1.09, "hydrogen_bonds_accepted": 0}, {"atoms": "Ge6–F7", "group": "F", "length_ang": 1.738, "bond_order": 0.67, "charge": -0.55, "hydrogen_bonds_accepted": 0, "angle_from_the_leaving_atom": 113}, {"atoms": "Ge6–F8", "group": "F", "length_ang": 1.736, "bond_order": 0.67, "charge": -0.55, "hydrogen_bonds_accepted": 0, "angle_from_the_leaving_atom": 114}, {"atoms": "Ge6–F9", "group": "F", "length_ang": 1.752, "bond_order": 0.64, "charge": -0.55, "hydrogen_bonds_accepted": 1, "angle_from_the_leaving_atom": 117}]}, {"point": "saddle 1", "what": "Between the two ends of its descents, Ge6–O10 forms.", "unstable_mode_per_cm": "50i", "that_mode_mostly_changes": ["Ge6–O10"], "free_energy_at_25_C_kJ_per_mol": {"ωB97M-V": 33.0, "PBE0-D3(BJ)": 26.9, "LC-ωPBE-D3(BJ)": 34.5, "ωB97M-V in C-PCM": 40.8}, "energy_without_thermal_terms_by_ωB97M-V_kJ_per_mol": -40.9, "note": "By ωB97M-V, with the thermal terms, it lies under a neighbouring minimum, and so is no barrier from that side.", "centre": "Ge6", "centre's_charge": 1.93, "centre's_neighbours": [{"atoms": "Ge6–N5", "group": "NH(Ge), which leaves", "length_ang": 1.776, "bond_order": 0.92, "charge": -1.08, "hydrogen_bonds_accepted": 0}, {"atoms": "Ge6–F7", "group": "F", "length_ang": 1.737, "bond_order": 0.67, "charge": -0.55, "hydrogen_bonds_accepted": 0, "angle_from_the_leaving_atom": 114}, {"atoms": "Ge6–F8", "group": "F", "length_ang": 1.737, "bond_order": 0.67, "charge": -0.54, "hydrogen_bonds_accepted": 0, "angle_from_the_leaving_atom": 113}, {"atoms": "Ge6–F9", "group": "F", "length_ang": 1.749, "bond_order": 0.64, "charge": -0.54, "hydrogen_bonds_accepted": 1, "angle_from_the_leaving_atom": 117}, {"atoms": "Ge6–O10", "group": "OH₂", "length_ang": 3.37, "bond_order": 0, "charge": -0.73, "hydrogen_bonds_accepted": 2, "angle_from_the_leaving_atom": 63}], "other_imaginary_modes_counted_as_real_per_cm": ["17i"]}, {"point": "intermediate 1", "what": "an adduct", "molecules": "Ge₂H₆NO₄F₃ + H₃O⁺ + 2 H₂O", "free_energy_at_25_C_kJ_per_mol": {"ωB97M-V": 23.6, "PBE0-D3(BJ)": 21.8, "r²SCAN-D4": 15.7, "LC-ωPBE-D3(BJ)": 27.7, "ωB97M-V in C-PCM": 43.9}, "energy_without_thermal_terms_by_ωB97M-V_kJ_per_mol": -66.9, "centre": "Ge6", "centre's_charge": 1.86, "centre's_neighbours": [{"atoms": "Ge6–N5", "group": "NH(Ge), which leaves", "length_ang": 1.813, "bond_order": 0.83, "charge": -1.1, "hydrogen_bonds_accepted": 0}, {"atoms": "Ge6–F7", "group": "F", "length_ang": 1.774, "bond_order": 0.6, "charge": -0.58, "hydrogen_bonds_accepted": 0, "angle_from_the_leaving_atom": 121}, {"atoms": "Ge6–F8", "group": "F", "length_ang": 1.813, "bond_order": 0.55, "charge": -0.62, "hydrogen_bonds_accepted": 0, "angle_from_the_leaving_atom": 94}, {"atoms": "Ge6–F9", "group": "F", "length_ang": 1.773, "bond_order": 0.6, "charge": -0.58, "hydrogen_bonds_accepted": 0, "angle_from_the_leaving_atom": 121}, {"atoms": "Ge6–O12", "group": "OH₂", "length_ang": 1.964, "bond_order": 0.44, "charge": -0.69, "hydrogen_bonds_accepted": 0, "angle_from_the_leaving_atom": 97}]}, {"point": "saddle 2", "what": "Between the two ends of its descents, H25 moves from O13 to N5.", "unstable_mode_per_cm": "764i", "that_mode_mostly_changes": ["N5–H25", "O13–H25"], "free_energy_at_25_C_kJ_per_mol": {"ωB97M-V": 26.6, "PBE0-D3(BJ)": 18.6, "r²SCAN-D4": 8.4, "LC-ωPBE-D3(BJ)": 27.9, "ωB97M-V in C-PCM": 54.6}, "energy_without_thermal_terms_by_ωB97M-V_kJ_per_mol": -53.1, "centre": "Ge6", "centre's_charge": 1.87, "centre's_neighbours": [{"atoms": "Ge6–N5", "group": "NH(Ge), which leaves", "length_ang": 1.884, "bond_order": 0.69, "charge": -1.0, "hydrogen_bonds_accepted": 1}, {"atoms": "Ge6–F7", "group": "F", "length_ang": 1.764, "bond_order": 0.63, "charge": -0.57, "hydrogen_bonds_accepted": 0, "angle_from_the_leaving_atom": 123}, {"atoms": "Ge6–F8", "group": "F", "length_ang": 1.765, "bond_order": 0.62, "charge": -0.57, "hydrogen_bonds_accepted": 0, "angle_from_the_leaving_atom": 115}, {"atoms": "Ge6–F9", "group": "F", "length_ang": 1.806, "bond_order": 0.56, "charge": -0.61, "hydrogen_bonds_accepted": 0, "angle_from_the_leaving_atom": 93}, {"atoms": "Ge6–O11", "group": "OH₂", "length_ang": 1.942, "bond_order": 0.47, "charge": -0.7, "hydrogen_bonds_accepted": 0, "angle_from_the_leaving_atom": 95}], "other_changing_bonds": [{"atoms": "N5–H25", "length_ang": 1.353, "bond_order": 0.37}, {"atoms": "O13–H25", "length_ang": 1.176, "bond_order": 0.46}]}, {"point": "intermediate 2", "what": "an adduct", "molecules": "Ge₂H₇NO₄F₃⁺ + 3 H₂O", "free_energy_at_25_C_kJ_per_mol": {"ωB97M-V": 1.7, "PBE0-D3(BJ)": -3.4, "r²SCAN-D4": -14.5, "LC-ωPBE-D3(BJ)": 3.9, "ωB97M-V in C-PCM": 20.8}, "energy_without_thermal_terms_by_ωB97M-V_kJ_per_mol": -83.8, "centre": "Ge6", "centre's_charge": 1.89, "centre's_neighbours": [{"atoms": "Ge6–N5", "group": "NH₂(Ge), which leaves", "length_ang": 1.944, "bond_order": 0.59, "charge": -0.89, "hydrogen_bonds_accepted": 0}, {"atoms": "Ge6–F7", "group": "F", "length_ang": 1.76, "bond_order": 0.65, "charge": -0.56, "hydrogen_bonds_accepted": 0, "angle_from_the_leaving_atom": 120}, {"atoms": "Ge6–F8", "group": "F", "length_ang": 1.801, "bond_order": 0.56, "charge": -0.61, "hydrogen_bonds_accepted": 0, "angle_from_the_leaving_atom": 90}, {"atoms": "Ge6–F9", "group": "F", "length_ang": 1.801, "bond_order": 0.55, "charge": -0.61, "hydrogen_bonds_accepted": 0, "angle_from_the_leaving_atom": 89}, {"atoms": "Ge6–O11", "group": "OH₂", "length_ang": 1.827, "bond_order": 0.63, "charge": -0.7, "hydrogen_bonds_accepted": 0, "angle_from_the_leaving_atom": 120}]}, {"point": "saddle 3", "what": "Between the two ends of its descents, H21 moves from O11 to O12.", "unstable_mode_per_cm": "326i", "that_mode_mostly_changes": ["O12–H21", "O11–H21"], "free_energy_at_25_C_kJ_per_mol": {"ωB97M-V": 1.0, "PBE0-D3(BJ)": -4.6, "r²SCAN-D4": -16.6, "LC-ωPBE-D3(BJ)": 2.7, "ωB97M-V in C-PCM": 18.9}, "energy_without_thermal_terms_by_ωB97M-V_kJ_per_mol": -83.8, "note": "By ωB97M-V, with the thermal terms, it lies under a neighbouring minimum, and so is no barrier from that side.", "centre": "Ge6", "centre's_charge": 1.89, "centre's_neighbours": [{"atoms": "Ge6–N5", "group": "NH₂(Ge), which leaves", "length_ang": 1.948, "bond_order": 0.58, "charge": -0.89, "hydrogen_bonds_accepted": 0}, {"atoms": "Ge6–F7", "group": "F", "length_ang": 1.761, "bond_order": 0.65, "charge": -0.56, "hydrogen_bonds_accepted": 0, "angle_from_the_leaving_atom": 119}, {"atoms": "Ge6–F8", "group": "F", "length_ang": 1.804, "bond_order": 0.55, "charge": -0.61, "hydrogen_bonds_accepted": 0, "angle_from_the_leaving_atom": 90}, {"atoms": "Ge6–F9", "group": "F", "length_ang": 1.804, "bond_order": 0.55, "charge": -0.61, "hydrogen_bonds_accepted": 0, "angle_from_the_leaving_atom": 89}, {"atoms": "Ge6–O11", "group": "OH₂", "length_ang": 1.816, "bond_order": 0.65, "charge": -0.72, "hydrogen_bonds_accepted": 0, "angle_from_the_leaving_atom": 120}], "other_changing_bonds": [{"atoms": "O11–H21", "length_ang": 1.146, "bond_order": 0.48}, {"atoms": "O12–H21", "length_ang": 1.283, "bond_order": 0.35}]}, {"point": "intermediate 3", "what": "an adduct", "molecules": "Ge₂H₆NO₄F₃ + H₃O⁺ + 2 H₂O", "free_energy_at_25_C_kJ_per_mol": {"ωB97M-V": -5.9, "PBE0-D3(BJ)": -10.4, "r²SCAN-D4": -18.2, "LC-ωPBE-D3(BJ)": -4.4, "ωB97M-V in C-PCM": 15.8}, "energy_without_thermal_terms_by_ωB97M-V_kJ_per_mol": -97.0, "centre": "Ge6", "centre's_charge": 1.88, "centre's_neighbours": [{"atoms": "Ge6–N5", "group": "NH₂(Ge), which leaves", "length_ang": 2.018, "bond_order": 0.51, "charge": -0.89, "hydrogen_bonds_accepted": 0}, {"atoms": "Ge6–F7", "group": "F", "length_ang": 1.771, "bond_order": 0.61, "charge": -0.57, "hydrogen_bonds_accepted": 0, "angle_from_the_leaving_atom": 88}, {"atoms": "Ge6–F8", "group": "F", "length_ang": 1.8, "bond_order": 0.58, "charge": -0.6, "hydrogen_bonds_accepted": 0, "angle_from_the_leaving_atom": 178}, {"atoms": "Ge6–F9", "group": "F", "length_ang": 1.769, "bond_order": 0.61, "charge": -0.57, "hydrogen_bonds_accepted": 0, "angle_from_the_leaving_atom": 88}, {"atoms": "Ge6–O13", "group": "OH", "length_ang": 1.802, "bond_order": 0.7, "charge": -0.81, "hydrogen_bonds_accepted": 2, "angle_from_the_leaving_atom": 89}]}, {"point": "saddle 4", "what": "Between the two ends of its descents, Ge6–O11 forms.", "unstable_mode_per_cm": "58i", "that_mode_mostly_changes": ["Ge6–O11"], "free_energy_at_25_C_kJ_per_mol": {"ωB97M-V": 2.9, "PBE0-D3(BJ)": 2.1, "r²SCAN-D4": -10.9, "LC-ωPBE-D3(BJ)": 7.9, "ωB97M-V in C-PCM": 24.8}, "energy_without_thermal_terms_by_ωB97M-V_kJ_per_mol": -88.9, "centre": "Ge6", "centre's_charge": 1.86, "centre's_neighbours": [{"atoms": "Ge6–N5", "group": "NH₂(Ge), which leaves", "length_ang": 2.026, "bond_order": 0.5, "charge": -0.89, "hydrogen_bonds_accepted": 0}, {"atoms": "Ge6–F7", "group": "F", "length_ang": 1.779, "bond_order": 0.59, "charge": -0.57, "hydrogen_bonds_accepted": 0, "angle_from_the_leaving_atom": 86}, {"atoms": "Ge6–F8", "group": "F", "length_ang": 1.77, "bond_order": 0.6, "charge": -0.58, "hydrogen_bonds_accepted": 0, "angle_from_the_leaving_atom": 90}, {"atoms": "Ge6–F9", "group": "F", "length_ang": 1.798, "bond_order": 0.58, "charge": -0.6, "hydrogen_bonds_accepted": 0, "angle_from_the_leaving_atom": 175}, {"atoms": "Ge6–O11", "group": "OH₂", "length_ang": 2.989, "bond_order": 0.05, "charge": -0.72, "hydrogen_bonds_accepted": 1, "angle_from_the_leaving_atom": 96}, {"atoms": "Ge6–O13", "group": "OH", "length_ang": 1.801, "bond_order": 0.71, "charge": -0.81, "hydrogen_bonds_accepted": 1, "angle_from_the_leaving_atom": 89}]}, {"point": "intermediate 4", "what": "an adduct", "molecules": "Ge₂H₈NO₅F₃ + H₃O⁺ + H₂O", "free_energy_at_25_C_kJ_per_mol": {"ωB97M-V": -39.2, "PBE0-D3(BJ)": -34.6, "r²SCAN-D4": -54.9, "LC-ωPBE-D3(BJ)": -34.3, "ωB97M-V in C-PCM": -26.9}, "energy_without_thermal_terms_by_ωB97M-V_kJ_per_mol": -125.6, "centre": "Ge6", "centre's_charge": 1.81, "centre's_neighbours": [{"atoms": "Ge6–N5", "group": "NH₂(Ge), which leaves", "length_ang": 2.027, "bond_order": 0.48, "charge": -0.88, "hydrogen_bonds_accepted": 0}, {"atoms": "Ge6–F7", "group": "F", "length_ang": 1.821, "bond_order": 0.51, "charge": -0.61, "hydrogen_bonds_accepted": 0, "angle_from_the_leaving_atom": 87}, {"atoms": "Ge6–F8", "group": "F", "length_ang": 1.81, "bond_order": 0.54, "charge": -0.62, "hydrogen_bonds_accepted": 0, "angle_from_the_leaving_atom": 89}, {"atoms": "Ge6–F9", "group": "F", "length_ang": 1.803, "bond_order": 0.56, "charge": -0.61, "hydrogen_bonds_accepted": 0, "angle_from_the_leaving_atom": 176}, {"atoms": "Ge6–O11", "group": "OH₂", "length_ang": 2.001, "bond_order": 0.41, "charge": -0.67, "hydrogen_bonds_accepted": 0, "angle_from_the_leaving_atom": 86}, {"atoms": "Ge6–O13", "group": "OH", "length_ang": 1.868, "bond_order": 0.58, "charge": -0.78, "hydrogen_bonds_accepted": 1, "angle_from_the_leaving_atom": 90}]}, {"point": "saddle 5", "what": "Between the two ends of its descents, Ge6–N5 breaks.", "unstable_mode_per_cm": "46i", "that_mode_mostly_changes": ["N5–Ge6"], "free_energy_at_25_C_kJ_per_mol": {"ωB97M-V": 13.5, "PBE0-D3(BJ)": 14.0, "r²SCAN-D4": 1.8, "LC-ωPBE-D3(BJ)": 19.5, "ωB97M-V in C-PCM": 23.2}, "energy_without_thermal_terms_by_ωB97M-V_kJ_per_mol": -75.9, "centre": "Ge6", "centre's_charge": 1.9, "centre's_neighbours": [{"atoms": "Ge6–N5", "group": "NH₂(Ge), which leaves", "length_ang": 3.386, "bond_order": 0, "charge": -0.96, "hydrogen_bonds_accepted": 0}, {"atoms": "Ge6–F7", "group": "F", "length_ang": 1.802, "bond_order": 0.57, "charge": -0.6, "hydrogen_bonds_accepted": 0, "angle_from_the_leaving_atom": 93}, {"atoms": "Ge6–F8", "group": "F", "length_ang": 1.766, "bond_order": 0.61, "charge": -0.57, "hydrogen_bonds_accepted": 0, "angle_from_the_leaving_atom": 63}, {"atoms": "Ge6–F9", "group": "F", "length_ang": 1.761, "bond_order": 0.61, "charge": -0.58, "hydrogen_bonds_accepted": 0, "angle_from_the_leaving_atom": 171}, {"atoms": "Ge6–O11", "group": "OH₂", "length_ang": 1.941, "bond_order": 0.47, "charge": -0.68, "hydrogen_bonds_accepted": 0, "angle_from_the_leaving_atom": 83}, {"atoms": "Ge6–O13", "group": "OH", "length_ang": 1.792, "bond_order": 0.71, "charge": -0.8, "hydrogen_bonds_accepted": 1, "angle_from_the_leaving_atom": 73}]}, {"point": "the products' complex", "molecules": "GeH₂O₂F₃⁻ + GeH₆NO₃⁺ + H₃O⁺ + H₂O", "energy_without_thermal_terms_by_ωB97M-V_kJ_per_mol": -130.7, "centre": "Ge6", "centre's_charge": 1.88, "centre's_neighbours": [{"atoms": "Ge6–N5", "group": "NH₃(Ge), which leaves", "length_ang": 4.268, "bond_order": 0, "charge": -0.76, "hydrogen_bonds_accepted": 0}, {"atoms": "Ge6–F7", "group": "F", "length_ang": 1.839, "bond_order": 0.49, "charge": -0.6, "hydrogen_bonds_accepted": 1}, {"atoms": "Ge6–F8", "group": "F", "length_ang": 1.773, "bond_order": 0.61, "charge": -0.58, "hydrogen_bonds_accepted": 0}, {"atoms": "Ge6–F9", "group": "F", "length_ang": 1.829, "bond_order": 0.53, "charge": -0.63, "hydrogen_bonds_accepted": 0}, {"atoms": "Ge6–O11", "group": "OH", "length_ang": 1.808, "bond_order": 0.69, "charge": -0.82, "hydrogen_bonds_accepted": 1}, {"atoms": "Ge6–O12", "group": "OH", "length_ang": 1.798, "bond_order": 0.71, "charge": -0.83, "hydrogen_bonds_accepted": 1}]}], "barrier": {"at_25_C_kJ_per_mol": {"ωB97M-V": 54.9, "PBE0-D3(BJ)": 49.9, "r²SCAN-D4": 56.7, "LC-ωPBE-D3(BJ)": 55.2, "ωB97M-V in C-PCM": 54.6}, "range_over_the_methods_kJ_per_mol": 6.8, "that_range_as_percent_of_ωB97M-V's_barrier": 12, "by_ωB97M-V_it_runs": "from intermediate 5, a side well that is reached more easily than that top, to saddle 5", "its_parts_by_ωB97M-V_kJ_per_mol": {"energy_in_a_vacuum": 77.8, "the_continuum": -19.8, "zero_point_energy": -3.6, "thermal_enthalpy": -1.2, "minus_T_times_entropy": 1.7}, "the_same_rise_by_the_structures'_B3LYP-D4_kJ_per_mol": 45.1}, "rates": [{"celsius": 25, "barrier_by_ωB97M-V_kJ_per_mol": 54.9, "log10_of_the_rate_per_second_with_1_mol_per_L_of_etchant": {"ωB97M-V": 3.2, "PBE0-D3(BJ)": 4.0, "r²SCAN-D4": 2.9, "LC-ωPBE-D3(BJ)": 3.1, "ωB97M-V in C-PCM": 3.2}}, {"celsius": 80, "barrier_by_ωB97M-V_kJ_per_mol": 55.3, "log10_of_the_rate_per_second_with_1_mol_per_L_of_etchant": {"ωB97M-V": 4.7, "PBE0-D3(BJ)": 5.4, "r²SCAN-D4": 4.4, "LC-ωPBE-D3(BJ)": 4.6, "ωB97M-V in C-PCM": 2.8}}, {"celsius": 160, "barrier_by_ωB97M-V_kJ_per_mol": 62.1, "log10_of_the_rate_per_second_with_1_mol_per_L_of_etchant": {"ωB97M-V": 5.5, "PBE0-D3(BJ)": 6.2, "r²SCAN-D4": 5.9, "LC-ωPBE-D3(BJ)": 5.3, "ωB97M-V in C-PCM": 2.4}}], "other_minima": [{"point": "intermediate 5", "what": "an adduct", "molecules": "Ge₂H₉NO₅F₃⁺ + 2 H₂O", "free_energy_at_25_C_kJ_per_mol": {"ωB97M-V": -41.4, "PBE0-D3(BJ)": -35.9, "r²SCAN-D4": -54.5, "LC-ωPBE-D3(BJ)": -35.7, "ωB97M-V in C-PCM": -27.7}, "energy_without_thermal_terms_by_ωB97M-V_kJ_per_mol": -133.9, "centre": "Ge6", "centre's_charge": 1.82, "centre's_neighbours": [{"atoms": "Ge6–N5", "group": "NH₂(Ge), which leaves", "length_ang": 2.005, "bond_order": 0.51, "charge": -0.89, "hydrogen_bonds_accepted": 0}, {"atoms": "Ge6–F7", "group": "F", "length_ang": 1.82, "bond_order": 0.51, "charge": -0.6, "hydrogen_bonds_accepted": 0, "angle_from_the_leaving_atom": 88}, {"atoms": "Ge6–F8", "group": "F", "length_ang": 1.801, "bond_order": 0.55, "charge": -0.61, "hydrogen_bonds_accepted": 0, "angle_from_the_leaving_atom": 89}, {"atoms": "Ge6–F9", "group": "F", "length_ang": 1.795, "bond_order": 0.57, "charge": -0.6, "hydrogen_bonds_accepted": 0, "angle_from_the_leaving_atom": 179}, {"atoms": "Ge6–O10", "group": "OH₂", "length_ang": 1.967, "bond_order": 0.44, "charge": -0.67, "hydrogen_bonds_accepted": 0, "angle_from_the_leaving_atom": 88}, {"atoms": "Ge6–O11", "group": "OH₂", "length_ang": 1.935, "bond_order": 0.48, "charge": -0.69, "hydrogen_bonds_accepted": 0, "angle_from_the_leaving_atom": 90}]}], "ways_into_side_wells": [{"from": "intermediate 3", "to": "intermediate 5", "point": "saddle 6", "what": "Between the two ends of its descents, Ge6–O11 forms and H26 moves from O12 to O13.", "unstable_mode_per_cm": "118i", "that_mode_mostly_changes": ["Ge6–O11"], "free_energy_at_25_C_kJ_per_mol": {"ωB97M-V": 4.1, "PBE0-D3(BJ)": 2.3, "r²SCAN-D4": -12.1, "LC-ωPBE-D3(BJ)": 6.3, "ωB97M-V in C-PCM": 23.5}, "energy_without_thermal_terms_by_ωB97M-V_kJ_per_mol": -71.7, "centre": "Ge6", "centre's_charge": 1.88, "centre's_neighbours": [{"atoms": "Ge6–N5", "group": "NH₂(Ge), which leaves", "length_ang": 2.004, "bond_order": 0.53, "charge": -0.89, "hydrogen_bonds_accepted": 0}, {"atoms": "Ge6–F7", "group": "F", "length_ang": 1.778, "bond_order": 0.59, "charge": -0.57, "hydrogen_bonds_accepted": 0, "angle_from_the_leaving_atom": 86}, {"atoms": "Ge6–F8", "group": "F", "length_ang": 1.76, "bond_order": 0.62, "charge": -0.57, "hydrogen_bonds_accepted": 0, "angle_from_the_leaving_atom": 91}, {"atoms": "Ge6–F9", "group": "F", "length_ang": 1.786, "bond_order": 0.59, "charge": -0.59, "hydrogen_bonds_accepted": 0, "angle_from_the_leaving_atom": 175}, {"atoms": "Ge6–O11", "group": "OH₂", "length_ang": 3.233, "bond_order": 0, "charge": -0.73, "hydrogen_bonds_accepted": 1, "angle_from_the_leaving_atom": 94}, {"atoms": "Ge6–O13", "group": "OH₂", "length_ang": 1.828, "bond_order": 0.63, "charge": -0.71, "hydrogen_bonds_accepted": 0, "angle_from_the_leaving_atom": 91}], "other_changing_bonds": [{"atoms": "O12–H26", "length_ang": 1.371, "bond_order": 0.28}, {"atoms": "O13–H26", "length_ang": 1.088, "bond_order": 0.55}]}], "net_reaction": {"about": "That bond's reaction with the neutral reagent, between separate molecules in the continuum with no explicit water, each at 1 mol/L but for water, which is pure. Against eight measured equilibria, ωB97M-V's net reactions are 28 kJ/mol (109%) too favourable for the four in which HF replaces a borate's OH, and 6 (47%) off on average for the rest.", "smiles": "O + [OH][Ge]([OH])([OH])[NH][Ge]([F])([F])[F] >> [NH2][Ge]([OH])([OH])[OH] + [OH][Ge]([F])([F])[F]", "free_energy_at_25_C_kJ_per_mol": {"ωB97M-V": -6.6, "PBE0-D3(BJ)": -5.9, "r²SCAN-D4": -9.8, "LC-ωPBE-D3(BJ)": -2.9, "CCSD(T)": -5.9, "ωB97M-V in C-PCM": -6.3}, "energy_without_thermal_terms_by_ωB97M-V_kJ_per_mol": 9.1}, "other_saddles_or_held_points": {"about": "These are the structures' own B3LYP-D4 energies, with no thermal terms, above the reactants' complex. None is on the paths above.", "list": [{"between": ["intermediate 5", "intermediate 4"], "is_a_saddle": true, "energy_kJ_per_mol": -16.2, "changing_bonds_ang": ["O–H 3.65"]}, {"between": ["intermediate 3", "an adduct"], "is_a_saddle": true, "energy_kJ_per_mol": -16.1, "changing_bonds_ang": ["N–H 1.33", "O–H 1.19"]}, {"between": ["intermediate 1", "an adduct"], "is_a_saddle": true, "energy_kJ_per_mol": -13.6, "changing_bonds_ang": ["O–H 1.16", "O–H 1.26"]}, {"between": ["the products' complex", "intermediate 5"], "is_a_saddle": true, "energy_kJ_per_mol": -12.8, "changing_bonds_ang": ["N–Ge 3.29", "O–H 1.05", "O–H 1.46", "O–H 1.05", "O–H 1.45"]}, {"between": ["intermediate 5", "intermediate 2"], "is_a_saddle": true, "energy_kJ_per_mol": -1.1, "changing_bonds_ang": ["Ge–O 2.95"]}]}, "starts_in_the_search": 9805, "series": ["MF₃–NHM(OH)₃, in which what changes is the element M", "GeF₃–NHGe(OH)₃ with each etchant"], "structures_ang": {"the separate cluster": ["O 1.039 1.197 2.059", "Ge 0.008 0.064 1.167", "O 0.820 -1.444 0.696", "O -1.320 -0.127 2.325", "N -0.553 0.661 -0.472", "Ge -0.127 0.010 -2.067", "F 1.577 -0.070 -2.419", "F -0.810 0.944 -3.364", "F -0.643 -1.625 -2.378", "H 1.825 1.457 1.552", "H 1.351 -1.845 1.404", "H -2.018 -0.716 1.994", "H -1.149 1.492 -0.496"], "the reactants' complex": ["O -3.293 -1.133 0.573", "Ge -1.752 -0.566 -0.092", "O -1.186 -1.553 -1.461", "O -1.839 1.109 -0.692", "N -0.536 -0.610 1.266", "Ge -0.461 0.383 2.734", "F 0.523 -0.325 3.980", "F -2.013 0.693 3.449", "F 0.227 1.987 2.583", "O 2.284 -1.212 0.758", "O 0.941 -0.638 -2.918", "O 0.517 2.473 -0.332", "O 2.136 0.655 -1.079", "H -4.027 -1.072 -0.062", "H -1.238 -2.511 -1.303", "H -2.459 1.249 -1.427", "H 0.403 -0.951 0.999", "H 2.607 -2.055 0.402", "H 2.830 -1.036 1.542", "H 2.243 -0.028 -0.343", "H 0.137 -0.994 -2.468", "H 0.614 -0.085 -3.645", "H -0.371 2.075 -0.500", "H 0.557 2.580 0.634", "H 1.661 0.167 -1.857", "H 1.496 1.399 -0.744"], "saddle 1": ["O -3.459 -0.805 0.529", "Ge -1.919 -0.330 -0.203", "O -1.614 -1.105 -1.777", "O -1.798 1.424 -0.480", "N -0.611 -0.799 0.980", "Ge -0.278 -0.160 2.603", "F 0.428 -1.312 3.696", "F -1.709 0.424 3.395", "F 0.837 1.183 2.715", "O 2.375 -1.257 0.837", "O 0.819 -0.514 -2.905", "O 0.712 2.431 -0.012", "O 2.140 0.574 -1.014", "H -4.234 -0.481 0.039", "H -1.843 -2.050 -1.797", "H -2.408 1.778 -1.148", "H 0.245 -1.171 0.553", "H 2.909 -0.963 1.593", "H 2.786 -2.087 0.543", "H 1.601 0.151 -1.787", "H 0.675 0.088 -3.652", "H -0.081 -0.738 -2.565", "H -0.220 2.156 -0.189", "H 0.810 2.366 0.953", "H 1.568 1.333 -0.602", "H 2.268 -0.136 -0.305"], "intermediate 1": ["O -0.032 -1.319 -3.537", "Ge 0.004 -0.557 -1.935", "O 1.356 -1.218 -0.955", "O 0.634 1.092 -2.185", "N -1.623 -0.716 -1.154", "Ge -2.420 -0.059 0.336", "F -2.603 -1.059 1.790", "F -4.088 -0.540 -0.188", "F -2.932 1.636 0.427", "O 1.022 2.196 0.236", "O 2.490 0.167 0.880", "O -0.792 0.570 1.236", "O 0.923 -0.868 2.706", "H -0.572 -2.126 -3.565", "H 1.174 -2.107 -0.606", "H 0.093 1.606 -2.808", "H -2.316 -1.104 -1.798", "H 0.919 2.017 -0.733", "H 2.064 1.075 0.719", "H 1.123 3.152 0.362", "H 2.027 -0.212 1.693", "H 2.121 -0.403 0.112", "H -0.198 1.281 0.854", "H -0.234 -0.060 1.768", "H 0.957 -0.606 3.641", "H 0.903 -1.840 2.704"], "saddle 2": ["O 1.995 0.263 -0.802", "Ge 1.210 -1.216 -0.210", "O 1.678 -2.673 -1.094", "O 1.645 -1.224 1.513", "N -0.645 -1.134 -0.494", "Ge -1.874 -0.454 0.761", "F -1.680 -0.654 2.503", "F -3.192 0.503 0.080", "F -2.903 -1.937 0.697", "O 1.065 1.250 2.580", "O -0.944 1.234 1.004", "O 0.090 2.196 -1.218", "O -1.006 0.248 -2.579", "H 2.502 0.110 -1.617", "H 2.619 -2.893 -0.991", "H 1.224 -1.946 2.011", "H 1.399 0.346 2.377", "H 0.833 1.241 3.522", "H -0.955 -2.086 -0.729", "H -0.632 1.705 0.172", "H -0.165 1.254 1.678", "H -1.957 0.319 -2.774", "H 0.940 1.706 -1.112", "H 0.306 3.126 -1.391", "H -0.857 -0.428 -1.628", "H -0.696 1.146 -2.258"], "intermediate 2": ["O 0.481 2.201 -0.592", "Ge 0.939 0.808 -1.577", "O 1.925 1.347 -2.930", "O -0.442 -0.153 -2.024", "N 2.115 -0.319 -0.499", "Ge 1.518 -1.035 1.207", "F 2.663 -1.854 2.264", "F 1.114 -2.596 0.405", "F 1.905 0.544 1.983", "O -1.213 1.480 1.439", "O -0.229 -0.843 1.708", "O -2.058 -2.140 0.668", "O -2.656 0.198 -0.554", "H 1.219 2.803 -0.391", "H 2.175 0.631 -3.541", "H -1.270 0.023 -1.491", "H -0.587 1.918 0.814", "H -1.332 2.077 2.194", "H 2.972 0.229 -0.329", "H -0.601 0.125 1.707", "H -0.973 -1.478 1.255", "H 2.396 -1.112 -1.096", "H -1.744 -2.805 0.034", "H -2.448 -1.410 0.124", "H -3.461 0.560 -0.956", "H -2.408 0.801 0.181"], "saddle 3": ["O -0.377 -0.079 -2.052", "Ge 1.004 0.833 -1.511", "O 0.483 2.186 -0.493", "O 2.130 1.242 -2.800", "N 2.150 -0.321 -0.450", "Ge 1.504 -1.112 1.210", "F 2.638 -1.953 2.263", "F 1.167 -2.649 0.330", "F 1.861 0.445 2.049", "O -1.259 1.383 1.473", "O -0.250 -0.976 1.658", "O -2.010 -2.177 0.505", "O -2.626 0.170 -0.591", "H -1.211 0.065 -1.523", "H 1.201 2.798 -0.254", "H 1.728 1.788 -3.498", "H -1.410 1.965 2.234", "H -0.619 1.841 0.880", "H 2.996 0.226 -0.227", "H -0.616 -0.022 1.713", "H -1.033 -1.609 1.111", "H 2.458 -1.085 -1.069", "H -1.667 -2.804 -0.154", "H -2.403 -1.418 -0.007", "H -3.444 0.522 -0.974", "H -2.395 0.742 0.176"], "intermediate 3": ["O -1.200 -1.233 -1.669", "Ge -0.174 -1.804 -0.359", "O 1.497 -1.732 -0.941", "O -0.515 -3.476 0.085", "N -0.380 -0.673 1.171", "Ge -1.986 0.535 1.355", "F -2.980 -0.917 1.553", "F -3.429 1.586 1.584", "F -1.230 1.208 2.807", "O 1.847 0.466 -2.571", "O 1.953 1.090 1.315", "O 0.819 1.988 -0.840", "O -1.645 1.195 -0.286", "H -1.479 -0.307 -1.509", "H 2.167 -1.979 -0.281", "H -1.429 -3.612 0.390", "H -0.365 -1.278 2.004", "H 0.470 -0.078 1.248", "H 1.306 0.343 -3.368", "H 1.811 -0.394 -2.091", "H 2.043 1.692 2.071", "H 2.834 0.705 1.178", "H 1.205 1.388 -1.604", "H 1.310 1.716 0.006", "H -0.139 1.723 -0.689", "H -2.311 1.850 -0.561"], "saddle 4": ["O 0.242 -0.351 1.776", "Ge 0.462 1.255 1.080", "O -0.941 2.158 1.667", "O 1.936 2.118 1.506", "N 0.313 1.119 -0.825", "Ge 1.142 -0.396 -1.885", "F 2.661 0.029 -1.061", "F 1.041 0.584 -3.356", "F 1.966 -1.766 -2.708", "O -3.144 0.930 0.411", "O 1.689 -2.140 0.480", "O -1.898 -1.268 0.471", "O -0.367 -1.343 -1.626", "H 0.865 -1.035 1.386", "H -0.862 3.121 1.549", "H 2.745 1.700 1.165", "H 0.707 1.985 -1.218", "H -2.516 1.501 0.909", "H -0.690 1.143 -1.057", "H -3.971 0.936 0.920", "H 2.630 -2.232 0.697", "H 1.322 -3.035 0.550", "H -1.190 -1.044 1.144", "H -2.482 -0.401 0.418", "H -0.288 -2.239 -1.997", "H -1.372 -1.331 -0.397"], "intermediate 4": ["O 2.484 -0.077 -0.800", "Ge 1.052 -1.005 -1.176", "O 1.445 -1.642 -2.780", "O 0.686 -2.347 -0.054", "N -0.543 0.030 -1.280", "Ge -1.222 1.030 0.347", "F 0.101 0.201 1.283", "F -2.321 1.971 -0.742", "F -1.730 1.989 1.788", "O -1.679 -2.598 0.990", "O 0.150 2.417 -0.094", "O 2.463 1.984 1.026", "O -2.471 -0.326 0.650", "H 2.422 0.582 -0.068", "H 0.788 -2.277 -3.112", "H 1.145 -3.171 -0.294", "H -1.299 -0.591 -1.602", "H -1.599 -2.802 1.938", "H -0.417 0.717 -2.035", "H -0.741 -2.576 0.608", "H -0.155 3.337 -0.021", "H 1.029 2.336 0.396", "H 2.457 1.811 1.982", "H 3.174 2.629 0.877", "H -3.149 -0.071 1.297", "H -2.069 -1.552 0.876"], "saddle 5": ["O -0.695 0.913 3.811", "Ge -0.657 0.557 2.068", "O 1.070 0.759 1.636", "O -1.177 -1.149 1.809", "N -1.569 1.501 0.830", "Ge 0.296 1.439 -1.996", "F -0.872 2.471 -2.900", "F 0.603 2.766 -0.873", "F 1.484 1.433 -3.296", "O -0.728 -2.056 -0.558", "O 1.538 0.438 -0.890", "O 1.835 -2.219 -1.075", "O -0.801 0.023 -2.049", "H -1.594 0.876 4.180", "H 1.699 0.385 2.275", "H -0.965 -1.743 2.549", "H -2.576 1.332 0.851", "H -0.893 -1.761 0.407", "H -0.838 -1.222 -1.140", "H -1.390 2.505 0.864", "H 1.414 0.549 0.110", "H 1.663 -0.538 -1.066", "H 2.483 -2.563 -0.438", "H 2.052 -2.635 -1.926", "H 0.247 -2.283 -0.658", "H -1.626 0.223 -2.523"], "the products' complex": ["O 0.674 1.543 -0.238", "Ge 2.085 0.531 0.080", "O 2.885 0.983 1.578", "O 3.063 0.452 -1.381", "N 1.399 -1.213 0.496", "Ge -1.909 -0.379 -2.069", "F -0.694 -1.522 -1.296", "F -2.319 -1.673 -3.210", "F -3.156 0.695 -2.865", "O -1.339 0.891 1.329", "O -2.759 -0.292 -0.476", "O -0.564 0.748 -2.461", "O -0.171 -0.833 2.882", "H 0.248 1.322 -1.119", "H 3.331 1.846 1.533", "H 3.895 -0.038 -1.261", "H -0.940 0.216 1.979", "H -1.939 0.389 0.670", "H 2.129 -1.936 0.484", "H -3.596 0.197 -0.563", "H -0.568 1.239 0.774", "H 0.663 -1.462 -0.198", "H 0.946 -1.206 1.435", "H -0.888 1.497 -2.988", "H 0.249 -0.438 3.664", "H -0.724 -1.557 3.219"], "intermediate 5": ["O -1.826 1.916 -0.453", "Ge -0.999 0.683 -1.386", "O -1.937 0.286 -2.825", "O 0.562 1.138 -2.095", "N -0.783 -0.913 -0.338", "Ge 0.595 -0.972 1.118", "F 1.110 0.700 0.617", "F -0.055 -2.571 1.630", "F 1.844 -1.004 2.407", "O -0.722 -0.139 2.317", "O 1.839 -1.826 -0.093", "O 2.055 -1.150 -2.491", "O -0.921 2.425 2.101", "H -1.447 2.108 0.440", "H -2.862 0.060 -2.630", "H 1.171 1.448 -1.400", "H -1.691 -1.131 0.096", "H -0.703 -0.447 3.239", "H -0.603 -1.692 -0.987", "H -0.767 0.878 2.316", "H 2.732 -1.930 0.282", "H 1.934 -1.541 -1.107", "H 1.518 -0.325 -2.552", "H 1.622 -1.792 -3.076", "H -1.570 2.867 2.673", "H -0.095 2.927 2.199"], "saddle 6": ["O -0.421 0.519 2.005", "Ge -0.032 2.053 1.230", "O -1.190 3.291 1.691", "O 1.538 2.764 1.589", "N -0.123 1.757 -0.677", "Ge 0.929 0.279 -1.527", "F 2.296 0.831 -0.534", "F 0.850 1.088 -3.089", "F 1.928 -1.067 -2.144", "O -0.025 -3.386 -1.430", "O 1.180 -1.438 1.201", "O -2.276 -0.674 0.361", "O -0.455 -0.888 -1.274", "H 0.215 -0.219 1.761", "H -2.108 2.971 1.705", "H 2.261 2.297 1.134", "H 0.191 2.627 -1.130", "H 0.838 -3.646 -1.067", "H -1.114 1.655 -0.943", "H -0.243 -1.900 -1.346", "H 1.839 -1.762 1.834", "H 0.681 -2.223 0.926", "H -1.821 -0.235 1.120", "H -2.983 -0.068 0.083", "H -0.679 -3.873 -0.902", "H -1.279 -0.753 -0.576"]}, "run_times": ["search by a learned potential (OrbMol-v2) plus a model of solvation (26 atoms): 782 s on 32 vCPUs (Intel Xeon).", "convergence of saddles, with the descents to their ends, by B3LYP-D4 in C-PCM water, in PySCF, 12 runs (26 atoms): 197 to 1,054 s each on 16 vCPUs (AMD EPYC, Intel Xeon).", "relaxation of the lowest candidates by B3LYP-D4 in C-PCM water, in PySCF, 9 runs (26 atoms): 56 to 1,147 s each on 16 vCPUs (AMD EPYC, Intel Xeon).", "vibrations by B3LYP-D4 in C-PCM water, in PySCF, 14 runs (26 atoms): 485 to 962 s each on 32 vCPUs (AMD EPYC, Intel Xeon).", "def2-TZVPD single points in PySCF, in four functionals in SMD water, and in ωB97M-V also in C-PCM and a vacuum, 17 runs (26 atoms): 597 to 864 s each on 8 vCPUs (AMD EPYC, Intel Xeon).", "search by a learned potential (OrbMol-v2) plus a model of solvation, 4 runs (13 to 26 atoms): 116 to 969 s each on 16 vCPUs (AMD EPYC, Intel Xeon).", "relaxation of the lowest candidates by B3LYP-D4 in C-PCM water, in PySCF (13 atoms): 312 s on 8 vCPUs (Intel Xeon).", "vibrations by B3LYP-D4 in C-PCM water, in PySCF (13 atoms): 215 s on 16 vCPUs (Intel Xeon).", "relaxation of the lowest candidates by B3LYP-D4 in C-PCM water, in PySCF, 4 runs (3 to 13 atoms): 17 to 107 s each on 4 vCPUs (AMD EPYC).", "vibrations by B3LYP-D4 in C-PCM water, in PySCF, 4 runs (3 to 13 atoms): 7 to 149 s each on 4 vCPUs (AMD EPYC, Intel Xeon).", "search by a learned potential (OrbMol-v2) plus a model of solvation, 3 runs (3 to 10 atoms): 10 to 231 s each on 4 vCPUs (AMD EPYC).", "def2-TZVPD single points in PySCF, in four functionals in SMD water, and in ωB97M-V also in C-PCM and a vacuum, 5 runs (3 to 13 atoms): 18 to 296 s each on 4 vCPUs (AMD EPYC, Intel Xeon)."]}